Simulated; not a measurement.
{"formula": "EuPd2As2", "space_group": "I4/mmm", "property": "Bader charges", "method": {"name": "r²SCAN, with Bader's analysis of the density", "program": "our DFT code", "known_error": "In our tests on over 100 crystals, our DFT code's and VASP's mean charges of an element differed by 0.01 e in the median, and by about 0.3 e at most, in perchlorates, where our DFT code's match a calculation with all the electrons."}, "notes": ["A Bader charge is not an oxidation state: in a salt it's usually smaller, and in an alloy it also counts how the atoms share the space.", "Our own script averages the atoms' charges, and gives any maximum of the density on a bond between two like atoms of a non-metal or metalloid to those atoms.", "Electrons between the atoms, as in an electride, count as an atom's unless the density has a maximum there.", "The remaining notes are on the crystal's structure and ground state.", "r²SCAN puts Eu's filled 4f levels too high, which narrows the gap of a compound of divalent Eu or closes it, and its volume can be 5% too small.", "r²SCAN can choose the wrong magnetic order in a metal."], "values": {"mean_charges_e": {"Eu": 1.42, "Pd": -0.31, "As": -0.4}, "mean_basin_volumes_Å3": {"Eu": 19.4, "Pd": 18.6, "As": 20.0}}, "structure": {"cell": {"a": 4.326, "c": 10.321}, "sites": [["Eu", "2a", 0, 0, 0], ["Pd", "4d", 0, 0.5, 0.25], ["As", "4e", 0, 0, 0.3793]], "relaxed_in": "r²SCAN", "starting_structure": "a calculated one from the Materials Project"}, "ground_state": {"method": "r²SCAN", "program": "our DFT code", "energy_above_hull_meV_per_atom": 0, "magnetic_order": "antiferromagnetic"}, "run_times": {"this_property": ["Our DFT code, r²SCAN single point with Bader charges (10 atoms, 512 k-points, spin-polarised): 73 s on 16 vCPUs (AMD EPYC)."]}}